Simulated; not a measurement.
{"formula": "CuNiFe2Cr8S16", "space_group": "R3m", "property": "refractive index and optical absorption", "method": {"name": "r²SCAN by independent particles, moved to HSE06's gap, without excitons, local fields, phonons or spin–orbit coupling", "program": "dft", "known_error": "We have no test on magnets, and in our tests on 54 other crystals with direct gaps over 1.2 eV, it missed the refractive index measured below the gap by 3% on average."}, "notes": ["HSE06 can open a false gap in a magnetic chalcogenide, pnictide or intermetallic compound of V, Cr, Fe, Co or Ni that is really a metal, or make a real gap far too wide: in one of our tests three times the measured one.", "The onsets share the error of HSE06's gap. In our tests on 44 magnetic insulators of 3d metals, HSE06 missed the measured gap, mostly an edge of absorption, by 0.7 eV on average, and was usually too wide.", "Coordinates of k are in the reciprocal axes of the conventional cell.", "The remaining notes are on the crystal's structure and ground state.", "r²SCAN's large moments can open a gap in a chalcogenide or pnictide of Fe, Co or Ni that is really a metal, as FeSe is, though a real gap may also be over twice as wide.", "r²SCAN can choose the wrong magnetic order, or give one to a crystal that really has none."], "caution": "Some of these results are doubtful; see the notes after them.", "structure": {"cell": {"a": 7.012, "c": 34.177}, "sites": [["Cu", "3a", 0, 0, 0.0004], ["Ni", "3a", 0, 0, 0.5013], ["Fe", "3a", 0, 0, 0.1251], ["Fe", "3a", 0, 0, 0.6253], ["Cr", "3a", 0, 0, 0.3136], ["Cr", "3a", 0, 0, 0.8133], ["Cr", "9b", 0.1637, 0.8363, 0.396], ["Cr", "9b", 0.1639, 0.8361, 0.8954], ["S", "3a", 0, 0, 0.1914], ["S", "3a", 0, 0, 0.4348], ["S", "3a", 0, 0, 0.6919], ["S", "3a", 0, 0, 0.9335], ["S", "9b", 0.1569, 0.8431, 0.2695], ["S", "9b", 0.1567, 0.8433, 0.7697], ["S", "9b", 0.177, 0.823, 0.5214], ["S", "9b", 0.1777, 0.8223, 0.0225]], "relaxed_in": "r²SCAN", "starting_structure": "a calculated one from the Materials Project"}, "values": {"refractive_index_at_long_wavelengths": 3.76, "electronic_permittivity": 14.1, "refractive_index_at_589_nm": 2.62, "refractive_index_at_589_nm_by_polarisation": {"across c": 2.56, "along c": 2.73}, "birefringence_at_long_wavelengths": 0.135, "birefringence_at_589_nm": 0.167, "abbe_number": null, "onset_of_direct_absorption_at_1_per_μm_eV": 1.03, "onset_above_band_gap_eV": 0.16, "onset_of_direct_absorption_at_10_per_μm_eV": 1.07, "direct_absorption_at_589_nm_per_μm": 41, "efficiency_of_an_ideal_solar_cell_0.5_μm_thick_by_direct_absorption_percent": 25.0}, "ground_state": {"method": "r²SCAN", "program": "dft", "energy_above_hull_meV_per_atom": 0, "magnetic_order": "ferrimagnetic"}, "notes_on_the_results": {"notes": ["Every transition is moved up by 0.76 eV, which makes the least direct gap 1.03 eV, as in HSE06. The band gap in HSE06 is 0.87 eV, and without phonons nothing is absorbed between the two. The calculated cell is nearly 2 copies of a smaller one, whose bands it folds together, so the least direct gap here may be an indirect gap of that smaller cell.", "The transition across r²SCAN's least direct gap, at the zone-boundary point k = (0, 0.5, 1) in this cell's folded zone, is weak: its Kane energy 2|p|²/m is 0.02 eV, as a mean over polarisations (0.01 across c and 0.03 along c). The first transition at that point whose mean Kane energy is 1 eV or more lies 2.17 eV higher. But absorption is strong just above that gap, so the transition across the least direct gap doesn't describe the edge.", "Up to 8 eV, the mean ε₂, smoothed by 0.1 eV, has peaks of 14 at 1.2 eV, 13 at 1.9 eV and 10 at 4.7 eV.", "Light of 589 nm lies above the direct gap, so the index there is the real part of a complex one, which we haven't tested and which can change fast with the wavelength. The mean index doesn't rise from 656 nm to 486, where it is 3.63 and 2.78, so it has no Abbe number.", "Sunlight (AM1.5G) offers 52.1 mA/cm² above the band gap of 0.87 eV, of which a film 500 nm thick on a mirror, with no reflection at its front, absorbs 46.4 by direct transitions. With only the radiative loss of a perfect absorber with that gap, a film's efficiency would be 25.0%. That is as uncertain as the absorption near the edge.", "The shift exceeds the gap that it corrects, so the strength of the absorption near the edge is uncertain. Where that absorption is strong, the index is uncertain too, even at long wavelengths. In a magnet one shift for all transitions is crude, and those within an ion's own shell, which colour many such crystals, are missing."]}, "run_times": {"this_property": ["HSE06 single point with band energies, 2 runs (28 atoms, 25 k-points, bands at 4 k-points, spin-polarised): 1.8 to 2.7 min each on 32 vCPUs (AMD EPYC).", "PBEsol+U single point, 7 runs (28 atoms, 2×2×2 k-mesh, spin-polarised): 18 s to 1.7 min each on 4 vCPUs (AMD EPYC), summing to 6.0 min.", "PBEsol+U search for the lowest filling of the orbitals (28 atoms, 2×2×2 k-mesh, spin-polarised, light settings): 1.9 min on 4 vCPUs (AMD EPYC).", "PBEsol+U single point (28 atoms, 2×2×2 k-mesh, spin-polarised): 3.3 min on 16 vCPUs (AMD EPYC).", "r²SCAN single point with independent-particle optics (28 atoms, 108 k-points, 297 bands, k·p interpolation between the k-points, spin-polarised): 1.9 min on 16 vCPUs (AMD EPYC).", "r²SCAN single point with independent-particle optics (28 atoms, 108 k-points, 1 k-point for the optics, 89 empty bands, spin-polarised): 2.5 min on 16 vCPUs (AMD EPYC).", "Together these used 5.0 vCPU-hours."]}}